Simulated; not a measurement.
{"formula": "Mg4NiZn", "space_group": "I4/mcm", "property": "orbital make-up of the electronic states", "method": {"name": "r²SCAN, with Löwdin's projections of the states", "program": "our DFT code", "known_error": "In our tests on 61 crystals, our DFT code and VASP agreed within 0.05 eV on a centre and 1 point on a share nine times in ten, but another choice of orbitals often changes a share by 10 to 60% of itself, and typically moves a centre by 0.1 eV, or by 0.3 for an early metal's d and 0.7 for a metal's p."}, "notes": ["Our DFT code projects the states on free atoms' orbitals, made orthogonal by Löwdin's method, and our own script averages over energy, so counts and shares are approximate.", "A shell's centre is the mean energy of the middle 80% of its filled states, over all its element's atoms, and its marks are the means around their 10% and 90% points. Its count includes its share of the bonds, so a formally empty shell has one too.", "In our tests against measurement (in arXiv:1505.05245 and arXiv:2007.11150), r²SCAN put the d states of Zn and Cd 1.6 to 3.2 eV too high.", "Energies are from the Fermi level, and states are counted down to −12 eV, or −17 for Zn 3d. A shell may have gaps between its marks, so its centre is a mean and needn't be a level. Weight in a distant band can pull a mark far out, and the centre too.", "Densities of states are of both spins, and are converged to about 5%, except beside narrow peaks and in dips. Those at the Fermi level are averaged over about 0.1 eV, so beside a steep edge they take in its tail."], "caution": "Some of these results are doubtful; see the notes after them.", "values": {"filled_shells": {"Ni 3d": {"electrons_per_atom": 9.2, "centre_eV": -1.71, "lower_mark_eV": -2.4, "upper_mark_eV": -1.0}, "Zn 3d": {"electrons_per_atom": 10.0, "centre_eV": -7.54, "lower_mark_eV": -7.6, "upper_mark_eV": -7.5}}, "states_at_the_fermi_level_per_eV_per_atom": 0.36, "mean_states_per_eV_per_atom_in_ranges_from_the_fermi_level": {"−1.5 to 0 eV": 0.55, "−0.3 to 0 eV": 0.43, "0 to 0.3 eV": 0.35, "0 to 1.5 eV": 0.35}, "shares_at_the_fermi_level_percent": {"Ni 3d": 19, "the rest": 81}, "states_at_the_fermi_level_per_eV_per_atom_of_its_element": {"Ni 3d": 0.4, "Zn 3d": 0.006}}, "structure": {"cell": {"a": 6.376, "c": 10.865}, "sites": [["Mg", "16l", 0.1727, 0.6727, 0.1371], ["Ni", "4a", 0, 0, 0.25], ["Zn", "4c", 0, 0, 0]], "relaxed_in": "r²SCAN", "starting_structure": "a calculated one from the Alexandria database"}, "ground_state": {"method": "r²SCAN", "program": "our DFT code", "energy_above_hull_meV_per_atom": 69, "magnetic_order": "none"}, "notes_on_the_results": {"notes": ["Within 1.5 eV of the Fermi level the density of states, per eV and atom and averaged over about 0.1 eV, is highest (1.56) at the lower end of that range. Within 1.5 eV of the Fermi level it is lowest (0.33) at +0.40 eV.", "The rest of the states lies in shells that aren't named, such as most elements' outer s, or in no orbital, as between the atoms. At the Fermi level it is so large that the named shells are a poor description. Most metals' empty p shells aren't projected on, so their neighbours' counts and shares take in part of that weight."]}, "run_times": {"this_property": ["Our DFT code, r²SCAN single point with density of states (12 atoms, 7×7×7 k-mesh, 12×12×12 k-mesh for the density of states): 20 s on 16 vCPUs (AMD EPYC)."]}}